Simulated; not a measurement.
{"formula": "MoNi12Sn3", "space_group": "P4/mmm", "property": "Bader charges", "method": {"name": "r²SCAN, with Bader's analysis of the density", "program": "our DFT code", "known_error": "In our tests on over 100 crystals, our DFT code's and VASP's mean charges of an element differed by 0.01 e in the median, and by about 0.3 e at most, in perchlorates, where our DFT code's match a calculation with all the electrons."}, "notes": ["A Bader charge is not an oxidation state: in a salt it's usually smaller, and in an alloy it also counts how the atoms share the space.", "Our own script averages the atoms' charges, and gives any maximum of the density on a bond between two like atoms of a non-metal or metalloid to those atoms.", "Electrons between the atoms, as in an electride, count as an atom's unless the density has a maximum there.", "The values leave out spin–orbit coupling."], "caution": "The crystal's structure or ground state is in some doubt; see the notes after the results.", "values": {"mean_charges_e": {"Mo": 0.77, "Ni": -0.2, "Sn": 0.54}, "mean_basin_volumes_Å3": {"Mo": 13.0, "Ni": 11.6, "Sn": 14.9}}, "structure": {"cell": {"a": 3.669, "c": 14.628}, "sites": [["Mo", "1a", 0, 0, 0], ["Ni", "1c", 0.5, 0.5, 0], ["Ni", "1d", 0.5, 0.5, 0.5], ["Ni", "2h", 0.5, 0.5, 0.2445], ["Ni", "4i", 0, 0.5, 0.1169], ["Ni", "4i", 0, 0.5, 0.373], ["Sn", "1b", 0, 0, 0.5], ["Sn", "2g", 0, 0, 0.2484]], "relaxed_in": "r²SCAN", "starting_structure": "a calculated one from the Alexandria database"}, "ground_state": {"method": "r²SCAN", "program": "our DFT code", "energy_above_hull_meV_per_atom": 25, "magnetic_order": "ferromagnetic", "kind_of_order_is_decided_in_this_method": false}, "notes_on_the_results": {"notes": ["The remaining notes are on the crystal's structure and ground state.", "The magnetic order is undecided, since the lowest states are too close to rank with confidence. DFT often gives a metal weak moments that the real one lacks, so this one's may not be real."]}, "run_times": {"this_property": ["Our DFT code, r²SCAN single point with Bader charges (16 atoms, 1,296 k-points, spin-polarised): 89 s on 16 vCPUs (AMD EPYC)."]}}